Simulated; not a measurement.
{"formula": "Rb3Na(CO3)2", "space_group": "P-3m1", "property": "electric field gradients and quadrupole couplings", "method": {"name": "r²SCAN", "program": "dft", "known_error": "In our tests on 74 crystals, 83 quadrupole couplings of various elements lay typically 10% from the measured ones, and within 25% four times in five, though small ones can be far off."}, "notes": ["The gradients are for atoms at rest. Vzz is the tensor's principal value of largest size. A coupling is the size of eQVzz/h, for the isotope's tabulated quadrupole moment Q (Stone, IAEA, INDC(NDS)-0833, 2021). A site's number counts its element's sites in the structure's order.", "The remaining notes are on the crystal's structure and ground state.", "The gap in r²SCAN is typically 20 to 30% too narrow, by our tests."], "caution": "Some of these results are doubtful; see the notes after them.", "structure": {"cell": {"a": 5.751, "c": 6.892}, "sites": [["Rb", "1a", 0, 0, 0], ["Rb", "2d", "1/3", "2/3", 0.2847], ["Na", "1b", 0, 0, 0.5], ["C", "2d", "1/3", "2/3", 0.7157], ["O", "6i", 0.2035, 0.7965, 0.7143]], "relaxed_in": "r²SCAN", "starting_structure": "a calculated one from the Alexandria database"}, "values": {"sites": {"Rb1": {"Vzz_1e21_V_per_m2": -4.89, "asymmetry": 0.0, "isotope": "87Rb", "quadrupole_coupling_size_MHz": 15.8, "highest_NQR_line_MHz": 7.89}, "Rb2": {"Vzz_1e21_V_per_m2": 11.9, "asymmetry": 0.0, "isotope": "87Rb", "quadrupole_coupling_size_MHz": 38.3, "highest_NQR_line_MHz": 19.2}, "Na": {"Vzz_1e21_V_per_m2": 0.46, "asymmetry": 0.0, "Vzz_axis": "along c", "isotope": "23Na", "quadrupole_coupling_size_MHz": 1.16, "highest_NQR_line_MHz": 0.58}, "C": {"Vzz_1e21_V_per_m2": 3.04, "asymmetry": 0.0}, "O": {"Vzz_1e21_V_per_m2": -12.9, "asymmetry": 0.9, "isotope": "17O", "quadrupole_coupling_size_MHz": 7.96, "highest_NQR_line_MHz": 2.14}}}, "ground_state": {"method": "r²SCAN", "program": "dft", "energy_above_hull_meV_per_atom": 13, "magnetic_order": "none"}, "notes_on_the_results": {"notes": ["Where the asymmetry is near 1, Vzz's sign and axis say little."]}, "run_times": {"this_property": ["r²SCAN single point with electric field gradients (12 atoms, 243 k-points): 11 s on 4 vCPUs (Intel Xeon)."]}}